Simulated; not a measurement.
{"material": "amorphous SiO₂/largely crystalline HfO₂ with an oxide layer of B, at 3.6×10¹⁴ cations/cm²", "family": "thinner and thicker dipole layers between amorphous silica and largely crystalline hafnia", "design": {"dopant": "B", "codopant": null, "share": 50, "cations": 4}, "added_cations_1e14_per_cm2": {"B": 3.63}, "method": "Learned potentials made this structure. NEP89 quenched the two films, and PET-MAD relaxed them, and then, with every mass set to 25 u, melted the middle of the stack at 5000 K, held it at 3200 K for 4.5 ps, cooled it to 1400 K in 9 ps and then to 100 K, and relaxed it. r²SCAN at 500 eV (PAW, Γ point, dipole correction) then relaxed it for up to 12 steps, towards 0.12 eV/Å. Atoms tagged 0 stayed where the potentials put them, and those tagged 2 moved as one body. The undoped stacks' and crystalline oxides' values were calculated beforehand in the DFT code, with the same PAW files. A threshold shift is the vacuum step of a blank, which is the same stack with a layer of HfO₂, less this stack's. The blank's layer has as many cations as this one. What HSE06 adds to the blank is taken from a blank with eight. No cell was tested for whether bonds still join the silica to the hafnia.", "check_against_measurements": "At this dose the method failed its check. With La, Al and Y, mean shifts from the blank were 0.165 V off, where predicting no shift gives 0.166, though the three came out in the measured order. From the stack with no layer, which wasn't the check's zero, they were 0.05 V off. The measured values were interpolated or scaled from other doses, and the other elements and quantities are unchecked at this one. No measured shift was compared for B.", "limits": "There is no silicon channel, gate metal or fixed charge, and the layer was put at the interface by hand. The potentials have no explicit long-range electrostatics. PET-MAD's energies favour large dipoles more than r²SCAN's do, so it probably exaggerates differences between layers. The slab's free faces can set its gap. The melt's height is fixed by an assumed volume for each oxide, which the added thickness mostly repeats.", "note": "This is one small glass. Its step scatters from glass to glass by 0.6 to 1.2 V, depending on the layer, so only the mean of many is a prediction. A state's shares are as the DFT code divides it among the atoms, and another division would give other shares.", "zero_of_the_shifts": "The blank only adds HfO₂ to HfO₂, which should shift nothing, yet its vacuum step lies 0.21 ± 0.05 V from that of the stack with no layer, for an unknown cause. So the zero of these shifts is unsure by about that much, and those from the blank were mostly more negative than the measured ones. This layer's mean shift is negative from the blank and positive from the stack with no layer, so the calculation doesn't show which way it moves a threshold.", "threshold_shift_of_all_cells_V": {"mean": -0.098, "standard_error": 0.08, "cells": 127, "mean_from_the_stack_with_no_layer": 0.111}, "r2SCAN": {"vacuum_step_hafnia_less_silica_eV": -0.882, "slab_gap_eV": 4.35, "highest_filled_state_shares": {"O": 0.95, "Si": 0.0, "Hf": 0.04, "B": 0.01}, "lowest_empty_state_shares": {"O": 0.4, "Si": 0.01, "Hf": 0.58, "B": 0.01}, "threshold_shift_V": -1.489, "largest_force_left_eV_per_angstrom": 0.082, "dopants": {"B": {"effective_coordination_number": 2.72, "oxygen_bond_angstrom": 1.334, "share_of_its_oxygens_on_Si": 0.45, "share_of_its_oxygens_on_Hf": 0.55}}, "Si_O_Si_bridges": 41, "oxygens_on_one_Si": 14, "O_O_bonds": 0}, "structure_from_the_learned_potentials": {"cell_angstrom": [10.5, 10.5, 28.0], "elements": "O O Si O Si Si Si O O O O Si O O O O O O O Si O Si O Si O Si Si O O Si O Si O O O O O Si O O Si O Si Si O O Si O O O O Si Si O O O Si O Si O O O O O O O O Si O Si Si O O O O O Hf O O Hf Hf Hf O O Hf O O O O O Hf O O Hf Hf Hf Hf O O O O O Hf O Hf O O O Hf O O O O O O O Hf Hf Hf Hf Hf O Hf Hf O O O O O O Hf O O Hf O O O Hf O O Hf O O O O O B O O B B B O O", "tags": "1010111001001001011010101001001001000011101110100000010011100111011000101121211111112112222112121211112112212112222211111121211111112111122111111111111111", "positions_angstrom": [[3.535, 1.395, 10.171], [4.858, 1.587, 7.751], [4.883, 6.724, 9.604], [4.294, 5.002, 6.829], [0.278, 2.663, 12.004], [3.195, 2.141, 11.594], [2.753, 6.126, 14.312], [9.667, 4.363, 6.233], [8.791, 8.791, 8.377], [1.77, 2.915, 11.436], [9.619, 6.216, 7.897], [8.195, 3.984, 6.854], [4.069, 5.655, 10.487], [8.882, 0.385, 5.282], [7.023, 5.058, 6.498], [9.678, 3.194, 10.895], [2.601, 3.229, 6.017], [4.707, 9.353, 14.921], [7.265, 2.283, 10.358], [2.325, 1.642, 6.118], [9.696, 4.461, 15.628], [7.65, 1.052, 6.128], [2.237, 7.684, 14.237], [9.894, 7.629, 8.633], [5.949, 8.798, 12.887], [5.708, 5.776, 7.086], [1.197, 8.036, 6.357], [1.397, 2.863, 15.908], [0.794, 8.129, 7.955], [0.125, 5.529, 6.803], [5.609, 7.794, 10.534], [8.999, 10.402, 8.382], [2.305, 1.253, 7.721], [3.408, 5.553, 12.977], [0.942, 1.291, 5.376], [7.701, 0.554, 7.68], [5.988, 5.991, 8.673], [3.509, 1.893, 8.628], [6.633, 10.152, 10.723], [8.032, 8.033, 11.587], [4.41, 4.928, 11.891], [0.524, 9.231, 5.505], [6.575, 8.677, 11.423], [6.18, 8.605, 14.475], [0.192, 1.078, 12.222], [8.339, 3.732, 8.451], [0.574, 3.888, 14.95], [3.242, 3.494, 8.638], [4.696, 9.592, 7.194], [5.389, 7.23, 6.424], [7.774, 2.646, 6.075], [4.857, 0.524, 6.493], [4.173, 8.086, 7.102], [7.559, 4.824, 10.674], [3.883, 7.493, 8.595], [3.593, 0.827, 5.509], [8.295, 3.535, 10.059], [6.509, 7.021, 14.833], [9.646, 7.901, 11.731], [1.544, 5.079, 7.463], [6.196, 0.616, 5.594], [8.05, 0.918, 12.429], [4.287, 3.321, 11.824], [10.073, 7.309, 10.252], [0.556, 6.672, 5.736], [9.029, 0.433, 9.914], [0.14, 3.337, 13.474], [10.387, 0.167, 5.862], [2.803, 8.039, 6.241], [2.924, 4.26, 7.232], [7.724, 0.818, 10.792], [10.269, 0.291, 7.472], [4.96, 2.797, 19.482], [8.353, 1.07, 19.958], [6.048, 4.57, 20.894], [4.443, 2.061, 15.442], [1.773, 6.316, 21.871], [4.968, 6.338, 19.428], [2.419, 10.008, 16.156], [1.38, 6.48, 18.342], [8.349, 5.824, 14.692], [3.462, 8.158, 16.224], [5.201, 7.895, 17.08], [8.43, 7.874, 19.94], [9.458, 1.068, 21.649], [0.638, 1.073, 18.293], [7.108, 3.137, 18.217], [6.047, 1.069, 20.902], [8.244, 2.817, 21.996], [3.103, 8.068, 21.832], [6.936, 6.322, 20.276], [3.221, 1.106, 12.859], [2.912, 8.17, 18.236], [1.774, 9.813, 21.875], [4.067, 8.094, 20.02], [6.937, 2.819, 20.276], [1.862, 2.837, 17.912], [8.242, 6.312, 21.991], [2.351, 4.716, 18.204], [7.385, 6.281, 18.13], [6.148, 0.786, 17.192], [0.359, 9.98, 13.99], [9.46, 4.568, 21.636], [1.421, 7.433, 16.546], [5.218, 2.498, 17.302], [3.099, 1.066, 21.822], [0.022, 2.81, 20.933], [7.285, 4.827, 16.041], [6.937, 9.82, 20.279], [8.439, 4.566, 19.867], [2.562, 6.375, 20.053], [8.242, 9.814, 22.002], [0.021, 6.315, 20.935], [0.021, 9.814, 20.944], [6.046, 8.07, 20.903], [0.734, 4.563, 22.709], [4.012, 4.598, 19.967], [4.02, 1.033, 20.039], [7.817, 0.109, 16.604], [8.599, 4.424, 17.717], [3.536, 0.574, 14.752], [4.81, 4.472, 17.439], [9.459, 8.068, 21.645], [9.042, 7.856, 17.927], [3.101, 4.57, 21.821], [3.878, 6.243, 15.507], [3.442, 1.552, 17.946], [2.438, 9.976, 19.919], [7.716, 1.628, 14.815], [7.417, 9.458, 15.006], [5.755, 6.039, 16.75], [4.976, 9.825, 19.481], [0.733, 1.068, 22.718], [0.28, 8.234, 14.981], [9.167, 7.265, 15.83], [9.896, 7.254, 13.24], [9.998, 5.932, 18.061], [1.772, 2.815, 21.869], [0.732, 8.062, 22.716], [9.079, 1.542, 17.083], [1.336, 9.669, 17.991], [10.27, 3.189, 18.206], [10.103, 9.392, 16.749], [2.52, 2.816, 19.989], [7.703, 9.39, 18.198], [10.374, 9.344, 11.747], [7.214, 5.021, 11.985], [5.919, 5.284, 12.34], [8.154, 4.974, 12.94], [7.856, 1.271, 13.644], [10.033, 1.852, 17.926], [0.158, 10.3, 12.686], [1.508, 5.196, 14.709], [0.328, 8.214, 18.902]]}, "structure_after_r2SCAN": {"cell_angstrom": [10.5, 10.5, 28.0], "elements": "O O Si O Si Si Si O O O O Si O O O O O O O Si O Si O Si O Si Si O O Si O Si O O O O O Si O O Si O Si Si O O Si O O O O Si Si O O O Si O Si O O O O O O O O Si O Si Si O O O O O Hf O O Hf Hf Hf O O Hf O O O O O Hf O O Hf Hf Hf Hf O O O O O Hf O Hf O O O Hf O O O O O O O Hf Hf Hf Hf Hf O Hf Hf O O O O O O Hf O O Hf O O O Hf O O Hf O O O O O B O O B B B O O", "tags": "1010111001001001011010101001001001000011101110100000010011100111011000101121211111112112222112121211112112212112222211111121211111112111122111111111111111", "positions_angstrom": [[3.518, 1.456, 10.187], [4.858, 1.587, 7.751], [4.899, 6.742, 9.594], [4.294, 5.002, 6.829], [0.245, 2.886, 11.872], [3.124, 2.31, 11.532], [2.67, 6.458, 14.169], [9.667, 4.363, 6.233], [8.791, 8.791, 8.377], [1.734, 3.116, 11.287], [9.619, 6.216, 7.897], [8.195, 3.984, 6.854], [4.08, 5.687, 10.466], [8.882, 0.385, 5.282], [7.023, 5.058, 6.498], [9.622, 3.428, 10.821], [2.601, 3.229, 6.017], [4.626, 9.787, 14.756], [7.227, 2.363, 10.364], [2.325, 1.642, 6.118], [9.601, 4.826, 15.416], [7.65, 1.052, 6.128], [2.17, 8.018, 14.05], [9.894, 7.629, 8.633], [5.839, 9.131, 12.707], [5.708, 5.776, 7.086], [1.197, 8.036, 6.357], [1.332, 3.219, 15.714], [0.794, 8.129, 7.955], [0.125, 5.529, 6.803], [5.662, 7.79, 10.515], [8.999, 10.402, 8.382], [2.305, 1.253, 7.721], [3.36, 5.768, 12.905], [0.942, 1.291, 5.376], [7.701, 0.554, 7.68], [5.988, 5.991, 8.673], [3.509, 1.893, 8.628], [6.531, 10.261, 10.457], [8.033, 8.364, 11.517], [4.383, 5.042, 11.91], [0.524, 9.231, 5.505], [6.525, 8.861, 11.292], [6.077, 9.021, 14.299], [0.1, 1.299, 11.998], [8.339, 3.732, 8.451], [0.487, 4.231, 14.765], [3.242, 3.494, 8.638], [4.696, 9.592, 7.194], [5.389, 7.23, 6.424], [7.774, 2.646, 6.075], [4.857, 0.524, 6.493], [4.173, 8.086, 7.102], [7.371, 4.882, 10.61], [3.883, 7.493, 8.595], [3.593, 0.827, 5.509], [8.207, 3.637, 10.046], [6.417, 7.446, 14.662], [9.634, 8.122, 11.649], [1.544, 5.079, 7.463], [6.196, 0.616, 5.594], [7.955, 0.818, 12.327], [4.242, 3.439, 11.84], [10.042, 7.366, 10.25], [0.556, 6.672, 5.736], [9.008, 0.493, 9.881], [0.116, 3.58, 13.323], [10.387, 0.167, 5.862], [2.803, 8.039, 6.241], [2.924, 4.26, 7.232], [7.662, 0.872, 10.691], [10.269, 0.291, 7.472], [4.904, 3.222, 19.262], [8.3, 1.505, 19.721], [5.984, 5.011, 20.664], [4.43, 2.57, 15.21], [1.71, 6.757, 21.641], [4.913, 6.786, 19.197], [2.306, 10.395, 15.996], [1.285, 6.894, 18.166], [8.258, 6.228, 14.505], [3.367, 8.554, 16.028], [5.111, 8.321, 16.876], [8.351, 8.32, 19.725], [9.395, 1.509, 21.419], [0.553, 1.502, 18.081], [7.057, 3.559, 18.004], [5.983, 1.51, 20.671], [8.181, 3.258, 21.765], [3.039, 8.509, 21.602], [6.872, 6.763, 20.046], [3.039, 1.331, 12.829], [2.822, 8.592, 18.032], [1.71, 10.254, 21.644], [4.008, 8.533, 19.792], [6.873, 3.26, 20.046], [1.793, 3.253, 17.72], [8.179, 6.753, 21.761], [2.24, 5.142, 17.962], [7.308, 6.717, 17.922], [6.106, 1.233, 16.941], [0.156, 10.313, 13.836], [9.396, 5.009, 21.406], [1.332, 7.813, 16.366], [5.186, 2.952, 17.073], [3.035, 1.507, 21.592], [-0.042, 3.251, 20.702], [7.178, 5.236, 15.847], [6.873, 10.261, 20.049], [8.372, 5.007, 19.643], [2.516, 6.798, 19.836], [8.178, 10.255, 21.772], [-0.043, 6.756, 20.705], [-0.043, 10.255, 20.714], [5.982, 8.511, 20.673], [0.67, 5.004, 22.478], [3.969, 5.038, 19.722], [3.958, 1.473, 19.818], [7.782, 0.532, 16.391], [8.535, 4.846, 17.493], [3.47, 1.026, 14.715], [4.733, 4.914, 17.334], [9.395, 8.509, 21.414], [8.959, 8.275, 17.728], [3.037, 5.011, 21.59], [3.781, 6.61, 15.372], [3.396, 1.992, 17.68], [2.364, 10.432, 19.688], [7.713, 1.994, 14.54], [7.33, 9.893, 14.777], [5.664, 6.465, 16.578], [4.909, 10.265, 19.256], [0.669, 1.509, 22.488], [0.191, 8.585, 14.831], [9.062, 7.652, 15.664], [9.836, 7.523, 13.172], [9.911, 6.353, 17.856], [1.709, 3.256, 21.639], [0.668, 8.503, 22.486], [9.014, 1.992, 16.84], [1.243, 10.096, 17.825], [10.2, 3.624, 17.993], [9.994, 9.796, 16.566], [2.466, 3.242, 19.76], [7.61, 9.82, 17.979], [10.471, 9.507, 11.602], [7.157, 5.206, 11.921], [5.885, 5.375, 12.41], [8.202, 5.389, 12.733], [7.807, 1.36, 13.484], [9.962, 2.291, 17.699], [0.093, 10.54, 12.505], [1.391, 5.562, 14.538], [0.242, 8.634, 18.715]]}, "run_times": ["melt and quench of 2 cells with the learned potential PET-MAD, 64 runs (154 atoms): 2,157 to 5,452 s each on 4 vCPUs (AMD EPYC, Intel Xeon).", "r²SCAN relaxation, 128 runs (154 atoms): 102 to 802 s each on 16 vCPUs (AMD EPYC, Intel Xeon).", "HSE06 single point, 4 runs (154 atoms): 323 to 417 s each on 16 vCPUs (AMD EPYC)."]}